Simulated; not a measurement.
{"formula": "Cs2RbNpCl6", "space_group": "P2_1/c", "property": "electric field gradients and quadrupole couplings", "method": {"name": "r²SCAN+U (U = 1 eV on Np)", "program": "dft", "known_error": "In our tests on 74 crystals, none a known magnet or with a U, 83 quadrupole couplings lay typically 10% from the measured ones, but small ones can be far off, and in four salts with nearly degenerate d orbitals Fe's Mössbauer splittings were mostly 1.6 to 3 times too large."}, "notes": ["The gradients are for atoms at rest. Vzz is the tensor's principal value of largest size. A coupling is the size of eQVzz/h, for the isotope's tabulated quadrupole moment Q (Stone, IAEA, INDC(NDS)-0833, 2021). A site's number counts its element's sites in the structure's order.", "Spin–orbit coupling is left out, which can move the gradients at and beside Np. In our tests it moved some heavy elements' by next to nothing, and Bi's in Bi₂Se₃ by over half.", "The gradients are those of the magnetic state, whose order, uneven filling of the orbitals or slight distortion can give a site a gradient or an asymmetry that the structure's symmetry forbids. Where it makes a site's atoms differ, the largest is given. An NQR line leaves out the hyperfine field of that order, which would split it.", "The remaining notes are on the crystal's structure and ground state.", "The ground state's moments on neptunium are the spins alone, without the orbital moments that spin–orbit coupling brings. The real moments on neptunium, and their order, may be quite different, or they may vanish.", "With spin–orbit coupling a gap in r²SCAN+U is usually too narrow, so it needn't be nearer the real one than the gap without.", "r²SCAN+U can choose the wrong magnetic order, or give one to a crystal that really has none."], "caution": "The crystal's structure or ground state is in some doubt; see the notes after the results.", "structure": {"cell": {"a": 7.93, "b": 8.419, "c": 13.891, "beta": 124.56}, "sites": [["Cs", "4e", 0.2294, 0.0652, 0.7513], ["Rb", "2a", 0, 0, 0], ["Np", "2d", 0.5, 0, 0.5], ["Cl", "4e", 0.1727, 0.1831, 0.4524], ["Cl", "4e", 0.2739, 0.7248, 0.4493], ["Cl", "4e", 0.3651, 0.0353, 0.27]], "relaxed_in": "r²SCAN+U (U = 1 eV on Np)", "starting_structure": "a calculated one from the Alexandria database"}, "values": {"sites": {"Cs": {"Vzz_1e21_V_per_m2": -2.95, "asymmetry": 0.26, "isotope": "133Cs", "quadrupole_coupling_size_MHz": 0.245, "highest_NQR_line_MHz": 0.052}, "Rb": {"Vzz_1e21_V_per_m2": 0.75, "asymmetry": 0.72, "isotope": "87Rb", "quadrupole_coupling_size_MHz": 2.42, "highest_NQR_line_MHz": 1.31}, "Np": {"Vzz_1e21_V_per_m2": null}, "Cl1": {"Vzz_1e21_V_per_m2": 2.59, "asymmetry": 0.37, "Vzz_axis": "towards a neighbouring Np", "isotope": "35Cl", "quadrupole_coupling_size_MHz": 5.12, "highest_NQR_line_MHz": 2.62}, "Cl2": {"Vzz_1e21_V_per_m2": 2.88, "asymmetry": 0.49, "Vzz_axis": "towards a neighbouring Np", "isotope": "35Cl", "quadrupole_coupling_size_MHz": 5.69, "highest_NQR_line_MHz": 2.96}, "Cl3": {"Vzz_1e21_V_per_m2": 2.81, "asymmetry": 0.27, "Vzz_axis": "towards a neighbouring Np", "isotope": "35Cl", "quadrupole_coupling_size_MHz": 5.54, "highest_NQR_line_MHz": 2.81}}}, "ground_state": {"method": "r²SCAN+U", "program": "dft", "energy_above_hull_meV_per_atom": 9, "magnetic_order": "ferromagnetic", "kind_of_order_is_decided_in_this_method": false}, "notes_on_the_results": {"notes": ["In 10²¹ V/m², Vzz comes out as −9.82 (asymmetry 0.11) at Np. That isn't given as a value, since the f shell may be partly filled, and this calculation can't be relied on for which of its orbitals are filled.", "By Löwdin's projections, Cl1's p orbital along the axis of Vzz holds 1.80 electrons, and the two across it 1.86 each on average; Cl2's p orbital along the axis of Vzz holds 1.80 electrons, and the two across it 1.87 each on average; Cl3's p orbital along the axis of Vzz holds 1.80 electrons, and the two across it 1.86 each on average. These counts move charge from anions to cations, so they compare only between sites with like neighbours, and to about 0.03 electron. In our tests an imbalance of under 0.2 electron followed the gradient poorly.", "The remaining notes are on the crystal's structure and ground state.", "The magnetic order is undecided, since the lowest states are too close to rank with confidence. The spins lie 7.9 Å or more apart and hardly couple, so they would be paramagnetic at all but the lowest temperatures.", "The electrons with a U may settle in several states, and this is the lowest that a search found in this cell."]}, "run_times": {"this_property": ["r²SCAN+U single point with electric field gradients (20 atoms, 72 k-points, spin-polarised): 35 s on 16 vCPUs (AMD EPYC).", "r²SCAN+U single point (20 atoms, 72 k-points, spin-polarised): 75 s on 16 vCPUs (Intel Xeon).", "Together these used 29 vCPU-minutes."]}}